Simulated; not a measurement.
{"formula": "NiRu3Sb12", "space_group": "R-3", "property": "orbital make-up of the electronic states", "method": {"name": "r²SCAN+rVV10, with Löwdin's projections of the states", "program": "our DFT code", "known_error": "In our tests on 61 crystals, our DFT code and VASP agreed within 0.05 eV on a centre and 1 point on a share nine times in ten, but another choice of orbitals often changes a share by 10 to 60% of itself, and typically moves a centre by 0.1 eV, or by 0.3 for an early metal's d and 0.7 for a metal's p."}, "notes": ["Our DFT code projects the states on free atoms' orbitals, made orthogonal by Löwdin's method, and our own script averages over energy, so counts and shares are approximate.", "A shell's centre is the mean energy of the middle 80% of its filled states, over all its element's atoms, and its marks are the means around their 10% and 90% points. Its count includes its share of the bonds, so a formally empty shell has one too.", "Energies are from the Fermi level, and states are counted down to −12 eV, or −17 for Sb 5s and Sb 5p. A shell may have gaps between its marks, so its centre is a mean and needn't be a level. Weight in a distant band can pull a mark far out, and the centre too.", "Densities of states are of both spins, and are converged to about 5%, except beside narrow peaks and in dips. Those at the Fermi level are averaged over about 0.1 eV, so beside a steep edge they take in its tail.", "The rest of the states lies in shells that aren't named, such as most elements' outer s, or in no orbital, as between the atoms. Most metals' empty p shells aren't projected on, so their neighbours' counts and shares take in part of that weight.", "These states are calculated without spin–orbit coupling, which would split Sb 5p."], "structure": {"cell": {"a": 13.046, "c": 8.026}, "sites": [["Ni", "3a", 0, 0, 0], ["Ru", "9e", 0.5, 0, 0], ["Sb", "18f", 0.0093, 0.1728, 0.8316], ["Sb", "18f", 0.0552, 0.6055, 0.289]], "relaxed_in": "r²SCAN+rVV10", "starting_structure": "a calculated one, made by putting other elements into a structure from the Materials Project or the Crystallography Open Database and relaxing it with the learned potential PET-OMat"}, "values": {"filled_shells": {"Ni 3d": {"electrons_per_atom": 8.9, "centre_eV": -2.11, "lower_mark_eV": -3.3, "upper_mark_eV": -1.2}, "Ru 4d": {"electrons_per_atom": 7.7, "centre_eV": -1.85, "lower_mark_eV": -4.4, "upper_mark_eV": -0.4}, "Sb 5s": {"electrons_per_atom": 1.7, "centre_eV": -8.99, "lower_mark_eV": -11.2, "upper_mark_eV": -4.7}, "Sb 5p": {"electrons_per_atom": 3.2, "centre_eV": -2.75, "lower_mark_eV": -6.7, "upper_mark_eV": -0.5}}, "states_at_the_fermi_level_per_eV_per_atom": 0.64, "mean_states_per_eV_per_atom_in_ranges_from_the_fermi_level": {"−1.5 to 0 eV": 1.02, "−0.3 to 0 eV": 0.84, "0 to 0.3 eV": 0.4, "0 to 1.5 eV": 0.18}, "shares_at_the_fermi_level_percent": {"Sb 5p": 64, "Ru 4d": 29, "Sb 5s": 2, "Ni 3d": 1, "the rest": 4}, "states_at_the_fermi_level_per_eV_per_atom_of_its_element": {"Ni 3d": 0.12, "Ru 4d": 1.0, "Sb 5s": 0.017, "Sb 5p": 0.55}}, "ground_state": {"method": "r²SCAN+rVV10", "program": "our DFT code", "energy_above_hull_meV_per_atom": 37, "magnetic_order": "none"}, "notes_on_the_results": {"notes": ["Within 1.5 eV of the Fermi level the density of states, per eV and atom and averaged over about 0.1 eV, is highest (1.28) at −1.25 eV. Within 1.5 eV of the Fermi level it is lowest (0.003) at +0.70 eV."]}, "run_times": {"this_property": ["Our DFT code, r²SCAN+rVV10 single point with density of states (16 atoms, 6×6×6 k-mesh, 10×10×10 k-mesh for the density of states): 44 s on 16 vCPUs (AMD EPYC)."]}}